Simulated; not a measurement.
{"formula": "ZnCr2O7", "space_group": "P2_1", "property": "effective masses", "method": {"name": "r²SCAN without spin–orbit coupling or phonons, as the bare bands' conductivity masses, averaged over each edge's carriers at 300 K", "program": "The DFT code and BoltzTraP2 26.3.1"}, "notes": ["A carrier's mass is the harmonic mean over directions.", "The distance to the next band is the least at one k-point, among the states within 0.1 eV of the edge.", "Coordinates of k are in the reciprocal axes of the conventional cell.", "The remaining notes are on the crystal's structure and ground state.", "In a chromate or an alkali metal's vanadate, the gap in r²SCAN can be too wide, as four were by 15 to 23% in our tests."], "caution": "Some of these results are doubtful; see the notes after them.", "values": {"electron_mass_mₑ": 6.2, "electron_masses_by_direction_mₑ": {"at 18° from the normal to the bc plane": 4.2, "along b": 6.6, "at 18° from c": 11}, "electron_density_of_states_mass_mₑ": 7.9, "effective_density_of_conduction_states_at_300_K_per_cm3": 5.6e+20, "conduction_bottom_at": "near k = (0.08, 0, 0.31)", "distance_to_the_next_conduction_band_eV": 0.0, "hole_mass_mₑ": 8.7, "hole_masses_by_direction_mₑ": {"along b": 6.1, "at 18° from c": 6.6, "at 18° from the normal to the bc plane": 32}, "hole_density_of_states_mass_mₑ": 9.1, "effective_density_of_valence_states_at_300_K_per_cm3": 6.9e+20, "valence_top_at": "zone-boundary point k = (0.5, 0, −0.5)", "distance_to_the_next_valence_band_eV": 0.0}, "structure": {"cell": {"a": 6.043, "b": 7.591, "c": 7.346, "beta": 105.21}, "sites": [["Zn", "2a", 0.0125, 0, 0.1474], ["Cr", "2a", 0.0626, 0.4413, 0.3099], ["Cr", "2a", 0.4406, 0.4923, 0.7054], ["O", "2a", 0.031, 0.5571, 0.1162], ["O", "2a", 0.2549, 0.3974, 0.8019], ["O", "2a", 0.1211, 0.9985, 0.585], ["O", "2a", 0.0354, 0.2328, 0.2599], ["O", "2a", 0.3354, 0.4805, 0.46], ["O", "2a", 0.4687, 0.6909, 0.7633], ["O", "2a", 0.3096, 0.893, 0.2301]], "relaxed_in": "r²SCAN", "starting_structure": "a calculated one from the Materials Project"}, "ground_state": {"method": "r²SCAN", "program": "dft", "energy_above_hull_meV_per_atom": 52, "magnetic_order": "none"}, "notes_on_the_results": {"notes": ["The remaining notes are on the crystal's structure and ground state.", "The crystal's relaxation moved far from the starting structure."], "on_the_method": {"known_error": "We have no test on bands as narrow as its electrons' and holes', whose masses depend strongly on the functional, and whose real carriers often hop as small polarons."}}, "run_times": {"this_property": ["r²SCAN single point with band energies, 5 runs (20 atoms, 36 k-points): from 10 s (bands at 53 k-points) to 40 s (bands at 320 k-points) on 16 vCPUs (AMD EPYC), summing to 2.3 min.", "r²SCAN single point with band energies (20 atoms, 36 k-points, bands at 1 k-point): 19 s on 4 vCPUs (AMD EPYC).", "BoltzTraP2, band interpolation and Boltzmann transport (20 atoms, 11 bands, 389 irreducible k-points): 5 s on 4 vCPUs (Intel Xeon).", "Together these used 38 vCPU-minutes."]}}